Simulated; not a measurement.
{"formula": "TlFeSe2", "space_group": "C2/m", "property": "altermagnetism and spin splitting", "method": {"name": "r²SCAN+rVV10", "program": "dft", "known_error": "Its classing of a given order agreed with a second analysis for all 137 antiferromagnets in our tests, so it is as sure as the calculated order and structure."}, "notes": ["The values leave out spin–orbit coupling.", "The remaining notes are on the crystal's structure and ground state.", "r²SCAN's large moments can open a gap in a chalcogenide or pnictide of Fe, Co or Ni that is really a metal, as FeSe is, though a real gap may also be over twice as wide.", "r²SCAN+rVV10 can choose the wrong magnetic order, or give one to a crystal that really has none."], "structure": {"cell": {"a": 12.041, "b": 5.539, "c": 7.12, "beta": 119.16}, "sites": [["Tl", "4i", 0.1744, 0, 0.632], ["Fe", "4g", 0, 0.2486, 0], ["Se", "4i", 0.1771, 0, 0.0895], ["Se", "4i", 0.4592, 0, 0.7075]], "relaxed_in": "r²SCAN+rVV10", "starting_structure": "a measured one from the Crystallography Open Database"}, "values": {"is_altermagnet": false, "largest_spin_moment_within_a_sphere_μB": 3.24}, "measured": ["Measured: ordered moment 2.1 μB (powder, for Fe, neutron diffraction).", "Measured: ordered moment 2.1 μB (for Fe, give or take 0.2)."], "ground_state": {"method": "r²SCAN+rVV10", "program": "dft", "energy_above_hull_meV_per_atom": 0, "magnetic_order": "antiferromagnetic"}, "notes_on_the_results": {"notes": ["In the calculated order, spins are opposed in all of the Fe–Fe pairs at 2.75 Å and in all at 2.78 Å. The real crystal's pattern can be another.", "It isn't an altermagnet, since a translation takes one spin's atoms to the other's, which makes the two spins' bands the same at every k-point. None of the orders that were searched is one."]}}